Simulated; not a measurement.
{"formula": "CrW2Se2S4", "space_group": "R3m", "property": "refractive index and optical absorption", "method": {"name": "r²SCAN+rVV10 by independent particles, moved to HSE06's gap, without excitons, local fields, phonons or spin–orbit coupling", "program": "dft", "known_error": "We have no test on magnets, and in our tests on 54 other crystals with direct gaps over 1.2 eV, it missed the refractive index measured below the gap by 3% on average."}, "notes": ["In a magnet one shift for all transitions is crude, and those within an ion's own shell, which colour many such crystals, are missing. Local fields would lower the index and the absorption most for light polarised perpendicular to its layers. In our tests on four layered semiconductors, that index less the one within the layers was 0.2 to 0.6 too high, so a large birefringence may be half the real one, and a small one many times too small or of the wrong sign. If p, d or f levels of W form a band edge, spin–orbit coupling mixes them, which can brighten a weak or forbidden transition, though not one that parity forbids, and can shrink the spread between polarisations.", "HSE06 can open a false gap in a magnetic chalcogenide, pnictide or intermetallic compound of V, Cr, Fe, Co or Ni that is really a metal, or make a real gap far too wide: in one of our tests three times the measured one.", "The onsets share the error of HSE06's gap. In our tests on 44 magnetic insulators of 3d metals, HSE06 missed the measured gap, mostly an edge of absorption, by 0.7 eV on average, and was usually too wide.", "The remaining notes are on the crystal's structure and ground state.", "r²SCAN+rVV10 can choose the wrong magnetic order, or give one to a crystal that really has none."], "caution": "Some of these results are doubtful; see the notes after them.", "values": {"refractive_index_at_long_wavelengths": 3.89, "electronic_permittivity": 15.1, "refractive_index_at_589_nm": 4.03, "refractive_index_at_589_nm_by_polarisation": {"across c": 4.32, "along c": 3.37}, "birefringence_at_long_wavelengths": 1.328, "birefringence_at_589_nm": 1.116, "abbe_number": null, "onset_of_direct_absorption_at_1_per_μm_eV": 0.78, "onset_above_band_gap_eV": 0.71, "onset_of_direct_absorption_at_10_per_μm_eV": 0.83, "direct_absorption_at_589_nm_per_μm": 14, "efficiency_of_an_ideal_solar_cell_0.5_μm_thick_by_direct_absorption_percent": 0.1}, "structure": {"cell": {"a": 3.199, "c": 56.987}, "sites": [["Cr", "3a", 0, 0, 0], ["W", "3a", 0, 0, 0.2213], ["W", "3a", 0, 0, 0.4454], ["Se", "3a", 0, 0, 0.3053], ["Se", "3a", 0, 0, 0.3614], ["S", "3a", 0, 0, 0.0848], ["S", "3a", 0, 0, 0.1393], ["S", "3a", 0, 0, 0.5273], ["S", "3a", 0, 0, 0.5818]], "relaxed_in": "r²SCAN+rVV10", "starting_structure": "a calculated one from the Alexandria database"}, "ground_state": {"method": "r²SCAN+rVV10", "program": "dft", "energy_above_hull_meV_per_atom": 59, "magnetic_order": "antiferromagnetic"}, "notes_on_the_results": {"notes": ["Every transition is moved up by 0.06 eV, which makes the least direct gap 0.78 eV, as in HSE06. The band gap in HSE06 is 0.07 eV, and without phonons nothing is absorbed between the two.", "The transition across r²SCAN+rVV10's least direct gap is weak: its Kane energy 2|p|²/m is 0.42 eV, as a mean over polarisations (0.63 across c and 0.00 along c). The first transition at that point whose mean Kane energy is 1 eV or more lies 1.79 eV higher. But absorption is strong just above that gap, so the transition across the least direct gap doesn't describe the edge.", "Some polarisation reaches 1 per μm at 0.78 eV, and at 1.50 eV all of them do, a spread of 0.72 eV. By axis, it is first reached at 0.78 eV across c and 1.50 eV along c.", "Up to 8 eV, the mean ε₂, smoothed, has peaks of 11 at 0.9 eV, 15 at 3.1 eV and 11 at 5.0 eV.", "Light of 589 nm lies above the direct gap, so the index there is the real part of a complex one, which we haven't tested and which can change fast with the wavelength. The mean index rises by 0.1822 from 656 to 486 nm, for an Abbe number of 16.6, which doesn't count, since the crystal absorbs at or near those wavelengths.", "Sunlight (AM1.5G) offers 69.0 mA/cm² above the band gap of 0.07 eV, of which a film 500 nm thick on a mirror, with no reflection at its front, absorbs 55.2 by direct transitions. With only the radiative loss of a perfect absorber with that gap, a film's efficiency would be 0.1%.", "The order of its spins splits polarisations that the given structure makes alike, so the spread of the onsets is unsure, and the birefringence may owe something to that order.", "The remaining notes are on the crystal's structure and ground state.", "The crystal's relaxation began in space group P3m1 with 9 atoms in the primitive cell, and didn't keep that symmetry.", "Calculated moments can open a gap as narrow as this crystal's in one that is really a metal, as r²SCAN's do in TaSe₂, though a real gap may also be wider."]}, "run_times": {"this_property": ["HSE06 single point with band energies, 4 runs (36 atoms, 12 k-points, spin-polarised): from 5.1 min (bands at 9 k-points) to 9.2 min (bands at 17 k-points) on 32 vCPUs (AMD EPYC), summing to 28 min.", "PBEsol+U single point, 4 runs (36 atoms, 9 k-points, spin-polarised): 43 to 46 s each on 4 vCPUs (AMD EPYC), summing to 3.0 min.", "PBEsol+U search for the lowest filling of the orbitals (36 atoms, 9 k-points, spin-polarised, light settings): 3.6 min on 4 vCPUs (AMD EPYC).", "HSE06 single point with band energies (36 atoms, 12 k-points, bands at 9 k-points, spin-polarised): 18 min on 32 vCPUs (AMD EPYC).", "r²SCAN+rVV10 single point with independent-particle optics, 2 runs (36 atoms, 60 k-points, spin-polarised): 4.0 min (1 k-point for the optics, 109 empty bands) and 89 min (192 empty bands) on 16 vCPUs (AMD EPYC).", "Together these used 50 vCPU-hours."]}}